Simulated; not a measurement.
{"formula": "Ba2TaMoO6", "space_group": "Fm-3m", "property": "surface energy and band edges", "of": {"face": "(1 0 0)", "terminations": ["TaMoO4, with Ba2O2 at 2.06 Å beneath it as cut", "Ba2O2, with TaMoO4 at 2.06 Å beneath it as cut"]}, "method": {"name": "r²SCAN+U (U = 2.7 eV on Mo) on a slab, with HSE06 for the band edges that are marked so", "program": "dft", "known_error": "Magnets with a gap are untested, and on ten faces of other crystals ionisation energies were on average 0.8 eV too low in r²SCAN and 0.4 eV off in HSE06, and up to 1.7 and 1.1 too low. No slab in those tests had a U."}, "notes": ["Those differ slightly, which adds to the error of any difference between the runs, and can by itself fail a check.", "The slab was started in the crystal's magnetic order, and no other was tried at the face.", "The band edges are the crystal's own, and leave out the face's states in the gap, which either side may hold.", "The moments are sizes, for each element's outermost atoms, however deep those lie. Each is within a sphere whose radius is about 0.4 of its atom's shortest bond, so a change in that bond at the face changes the value by that alone.", "The cut breaks 23.6 Ba–O (2.91 Å), 2.9 Mo–O (2.12 Å) and 2.9 Ta–O (1.99 Å) bonds per nm², for the two new faces together.", "The slab's two sides differ, so its energy and stress are their means, and any pair of numbers is in the order of the terminations.", "With a U, the d or f electrons at a face may have several states, and no other was sought.", "The slab is bare and stoichiometric. A learned potential (PET-OMat) chose its cut and starting positions, from which r²SCAN+U relaxed it, with its middle held. A reconstruction may have been missed.", "The values leave out spin–orbit coupling.", "The remaining notes are on the crystal's structure and ground state.", "The gap in r²SCAN+U may be too narrow, but a U on Mo or W can also open a gap in a crystal that is really a metal.", "r²SCAN+U can choose the wrong magnetic order, or give one to a crystal that really has none."], "caution": "The crystal's structure or ground state is in some doubt; see the notes after the results.", "structure": {"cell": {"a": 8.233}, "sites": [["Ba", "8c", 0.25, 0.25, 0.25], ["Ta", "4a", 0, 0, 0], ["Mo", "4b", 0.5, 0.5, 0.5], ["O", "24e", 0.242, 0, 0]], "relaxed_in": "r²SCAN+U (U = 2.7 eV on Mo)", "starting_structure": "a calculated one from the Alexandria database", "slab": {"atoms": 60, "thickness_A": 24.7, "surface_cell": {"a": 5.82, "b": 5.82, "gamma": 90.0}}}, "values": {"mean_surface_energy_J_per_m2": 1.3, "ionisation_energy_eV": [4.32, 2.2], "electron_affinity_eV": [2.44, 0.31], "ionisation_energy_hse06_eV": [4.15, 1.94], "electron_affinity_hse06_eV": [2.56, 0.36], "filled_surface_states_above_valence_top_eV": 0.32, "mean_tensile_surface_stress_averaged_over_directions_N_per_m": 1.9, "outer_atoms_move_out_from_slab_middle_A": [{"Ta": -0.17, "Mo": -0.05, "O": -0.05}, {"O": 0.01, "Ba": -0.11}], "moment_within_spheres_of_topmost_atoms_μB": [{"Mo": 1.62}, {"Mo": 1.62}], "their_moment_within_spheres_in_the_crystal_μB": [{"Mo": 1.68}, {"Mo": 1.68}]}, "ground_state": {"method": "r²SCAN+U", "program": "dft", "energy_above_hull_meV_per_atom": 0, "magnetic_order": "antiferromagnetic"}, "notes_on_the_results": {"notes": ["The remaining notes are on the crystal's structure and ground state.", "The lowest calculated mixture of competing phases rests on the fitted energy of Mo, with which that metal's compounds are usually off by 0.1 eV for each of its atoms, and seldom by over 0.3. Alloys and other metal-rich compounds of Mo are left out in r²SCAN+U, and one of them might lower the mixture."]}, "run_times": {"this_property": ["The learned potential PET-OMat, first guess at the structure, which DFT may not use (20 atoms): 9 s on 4 vCPUs (AMD EPYC).", "The learned potential PET-OMat, screening and relaxations of candidate slabs, 4 runs: from 96 s (at most 96 atoms, 1 face) to 7.5 min (at most 200 atoms, 2 faces) on 16 vCPUs (AMD EPYC), summing to 14 min.", "r²SCAN+U single point, 12 runs (spin-polarised): from 25 s (40 atoms, 6 k-points, cell with vacuum) to 15 min (100 atoms, 60 k-points, cell with vacuum) on 16 vCPUs (AMD EPYC), summing to 32 min.", "r²SCAN+U single point, 4 runs (spin-polarised): from 19 s (20 atoms, 48 k-points) to 52 s (40 atoms, 9 k-points, cell with vacuum) on 4 vCPUs (AMD EPYC), summing to 2.0 min.", "r²SCAN+U relaxation in a fixed cell, 6 runs (spin-polarised, cell with vacuum): from 35 s (40 atoms, 9 k-points, 4 steps) to 9.2 min (100 atoms, 6 k-points, 14 steps) on 16 vCPUs (AMD EPYC), summing to 16 min.", "r²SCAN+U single point with band energies, 3 runs (spin-polarised, cell with vacuum): from 91 s (60 atoms, 16 k-points, bands at 17 k-points) to 8.8 min (100 atoms, 8 k-points, bands at 18 k-points) on 16 vCPUs (AMD EPYC), summing to 12 min.", "r²SCAN+U single point with band energies (20 atoms, 32 k-points, bands at 1 k-point, spin-polarised): 18 s on 4 vCPUs (AMD EPYC).", "HSE06 single point (20 atoms, 32 k-points, spin-polarised): 22 s on 16 vCPUs (AMD EPYC).", "PBEsol+U single point (20 atoms, 8 k-points, spin-polarised): 6 s on 4 vCPUs (AMD EPYC).", "HSE06 single point (20 atoms, 32 k-points, spin-polarised): 63 s on 16 vCPUs (AMD EPYC).", "HSE06 single point, 3 runs (spin-polarised, cell with vacuum): from 2.0 min (40 atoms, 9 k-points) to 12 min (60 atoms, 6 k-points) on 16 vCPUs (AMD EPYC), summing to 16 min.", "Together these used 25 vCPU-hours.", "These runs were for 4 cuts of its faces together."]}}